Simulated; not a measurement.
{"formula": "Na3Cu2IrO6", "space_group": "C2/m", "property": "magnetic ground state among collinear orders", "method": {"name": "r²SCAN+U (U = 3 eV on Cu)", "program": "dft", "known_error": "It can choose the wrong order, or give one to a crystal that really has none, and on three antiferromagnets of divalent Cu in our tests, r²SCAN with a U made the strongest coupling 1.3 to 1.9 times the measured one. Its competing phases and elements may have used any of our builds. Put on one zero, their energies agreed within 0.13 meV per atom in nine of ten, but about one magnetic run in fifty ended in another state."}, "notes": ["The moments are spins alone, and a site's is that within a sphere whose radius is about 0.4 of its atom's shortest bond. That holds only a third to three quarters of a 4d or 5d ion's spin.", "A label such as O1 counts that element's sites, in the structure's order.", "The values with spin–orbit coupling rest on a further run, with no atom moved and the spins started along c. All the others leave it out.", "The magnetic orders were compared without spin–orbit coupling, which is strong on Ir, and can change which is lowest.", "Where Cu is beyond divalent, the gap and the moments can be false: r²SCAN with a U gave both to LaCuO₃, whose films are paramagnetic metals (Wang et al., arXiv:2504.07369, 2025)."], "caution": "Some of these results are doubtful; see the notes after them.", "values": {"magnetic_order": "antiferromagnetic", "kind_of_order_is_decided_in_this_method": true, "net_moment_μB_per_formula_unit": 0.0, "site_moments_μB": {"Cu": [0.68, -0.68], "Ir": [0.8, -0.8], "O1": [0.03, -0.03], "O2": [0.26, -0.26, 0.15, -0.15]}, "with_spin_orbit": {"sizes_of_spin_moments_μB": {"Cu": 0.68, "Ir": 0.72, "O": {"from": 0.03, "to": 0.24}}}, "without_it_on_the_same_k_points": {"sizes_of_spin_moments_μB": {"Cu": 0.68, "Ir": 0.8, "O": {"from": 0.03, "to": 0.26}}}, "list_of_orders": [{"order": "the ground state's order (spins opposed in all of the Cu–Cu pairs at 2.96 Å, none of the Cu–Ir pairs at 2.97 Å, half at 3.17 Å, half at 5.45 Å and none of the Cu–Cu pairs at 5.67 Å)", "energy_meV_per_magnetic_atom": -2.4}, {"order": "spins opposed in all of the Cu–Cu pairs at 2.96 Å, none of the Cu–Ir pairs at 2.97 Å, half at 3.17 Å, half at 5.45 Å and all of the Cu–Cu pairs at 5.67 Å", "energy_meV_per_magnetic_atom": -2.2}, {"order": "spins opposed in none of the Cu–Cu pairs at 2.96 Å, none of the Cu–Ir pairs at 2.97 Å, none at 3.17 Å, all at 5.45 Å and all of the Cu–Cu pairs at 5.67 Å", "energy_meV_per_magnetic_atom": -0.8}, {"order": "parallel spins", "energy_meV_per_magnetic_atom": 0}, {"order": "Cu opposed to Ir (spins opposed in none of the Cu–Cu pairs at 2.96 Å, all of the Cu–Ir pairs at 2.97 Å, all at 3.17 Å, all at 5.45 Å and none of the Cu–Cu pairs at 5.67 Å)", "energy_meV_per_magnetic_atom": 10.2}]}, "structure": {"cell": {"a": 5.638, "b": 8.87, "c": 5.67, "beta": 112.95}, "sites": [["Na", "2a", 0, 0, 0], ["Na", "4g", 0, 0.3301, 0], ["Cu", "4h", 0, 0.1662, 0.5], ["Ir", "2d", 0, 0.5, 0.5], ["O", "4i", 0.2472, 0, 0.6771], ["O", "8j", 0.2066, 0.3368, 0.7183]], "relaxed_in": "r²SCAN+U (U = 3 eV on Cu)", "starting_structure": "a calculated one, made by putting other elements into a structure from the Materials Project or the Crystallography Open Database and relaxing it with the learned potential PET-OMat"}, "ground_state": {"method": "r²SCAN+U", "program": "dft", "energy_above_hull_meV_per_atom": 29}, "notes_on_the_results": {"notes": ["By their coarse meshes of k-points, the list's energies can be several meV off.", "Spins are opposed in all of the Cu–Cu pairs at 2.95 Å and in none of the Cu–Ir pairs at 2.96 Å. The spins form (110) layers 1.5 Å apart, three up and three down.", "This is the lowest state found from 15 collinear starts. The list's distances and energies, per Cu or Ir atom, are from rougher runs with fewer k-points, on the structure to which parallel spins first relaxed. With the two compared states relaxed and with the full k-points, this state lies 11.1 meV per Cu or Ir atom below parallel spins. The list leaves out further states, from +2.3 up. In the list, the states at −0.8, 0 and +10.2 are metals.", "Parallel spins gain 17.7 meV per Cu or Ir atom by a distortion that changes the crystal's symmetry, to which an opposed order led, and the comparison allows for that.", "In its magnetic order, a distortion strains the crystal by up to 0.8% and shifts atoms by up to 0.06 Å, which is averaged out in the structure that is given. Before that averaging, Cu has 6 O (4 at 2.00 to 2.03 and 2 at 2.33 to 2.51 Å); Ir has 6 O (2 at 1.92, 2 at 2.01 and 2 at 2.04 Å).", "The electrons with a U may settle in several states, and this is the lowest that a search found in this cell.", "The crystal has moments on Ir, which has no U, and in our tests on such compounds the gap in r²SCAN+U was typically a third of HSE06's."]}}